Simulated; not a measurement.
{"film": "amorphous In–Ga–Zn oxide (In:Ga:Zn = 5:1:6)", "defect": "an oxygen vacancy", "method": "Plane-wave PAW DFT in VASP 6.6.1, with the potentials In_d, Ga_d_GW, Zn, O and H, at 450 eV, in a periodic amorphous cell of about 72 metal atoms, made self-consistent at the one k-point (¼, ¼, ¼). Each run begins with a rough one in PBEsol, which in a charged cell gives a BRMIX warning, as it starts from neutral atoms. Every run is a single point at a structure that r²SCAN relaxed in our DFT code, in a cell that a learned potential had quenched. A defect's structure is a minimum from a search about one site. It needn't be the lowest there, nor its charge the stable one. The cell has one defect for about 100 O, and a uniform background cancels any charge. Its O are matched to the perfect film's by the least movement, which also names any vacant site, and a distance from the defect is from the nearest of that site and its H. r²SCAN and LAK are meta-GGAs, and HSE06 is a screened hybrid. A quadrupole coupling, as NMR sees it, is C_Q = eQV_zz/h, where V_zz is the largest principal value in size of the electric field gradient at the nucleus, with the atoms at rest and no spin. η is that tensor's asymmetry, from 0 to 1, and near 1 the sign of C_Q means little. Q is 2.85783 for ²H, −25.58 for ¹⁷O, 772 for ¹¹⁵In, 107 for ⁷¹Ga and 122 for ⁶⁷Zn, in mb (Pyykkö, Mol. Phys. 116, 1328, 2018), the last good to 8%. The cores are frozen, so their polarisation is left out. The atoms described are any H, any hydroxyl's O, the nearest metal to any H on metal and, where electrons are trapped, the nearby metal or pair of metals whose spheres gain most s electrons in r²SCAN. Beside an H, those must also match the metals that hold the electrons in our DFT code. If that leaves no O or no metal, the most changed one is added, which is that within 4 Å whose 1s level the defect moves most, up or down. In, Ga and Zn count as bonded to O within 2.65, 2.35 and 2.5 Å, and to H within 2.45, 2.2 and 2.25, and H to O within 1.3.", "film's_making": "The film is modelled by 7 cubic, periodic and stoichiometric cells of 162 atoms, with no surface and no hydrogen of their own. A learned potential cooled each from a melt, at 10 K/ps from 1,900 to 700 K, at no pressure. 1 more of this film's cells was dropped for beginning to crystallise. r²SCAN relaxed the cells to zero pressure, though a cube keeps a shear stress of about 1 GPa, and aged them: it put a vacancy (neutral, and +2) or a proton at each O, or a hydride beside each metal atom, relaxed, undid that and relaxed again, and kept any form that was over 0.04 eV lower with no O–O or metal–metal bond. A wider search can still find lower ones. A sputtered or ALD film isn't made so, and its structure may differ.", "known_errors": "Against PySCF's r²SCAN with all electrons in 11 small molecules, the gradients at In, Ga and Zn were on average 10 to 12% too small with the usual potentials, and 2 to 4% with semicore ones, which free the next s and p shells. With either they were about 4% too small at O, and 3% too large at H. In four cells of amorphous InGaZnO₄, semicore potentials raised In's by 10%, Ga's by 9% and Zn's by 4%. No value here is corrected for that. In five defects' cells with the usual potentials, a cutoff of 600 eV or four k-points moved an element's in r²SCAN by under 1% on average. No larger cell was tried, and no second code has repeated a film.", "lab_check": "Against seven measured couplings of Zn, Ga and O in crystalline oxides and hydroxides, r²SCAN's median miss was 20%, which misses our bar of 15%, LAK's 20% and HSE06's 18%. r²SCAN's were 20 to 26% too small at three Ga, 43% at the one Zn, and up to 17% too large at three O. With semicore potentials, which we tried afterwards, its median miss was 18%. We found none at In or H, or in a film.", "series": "Quadrupole couplings: oxygen vacancies in amorphous In–Ga–Zn oxide (In:Ga:Zn = 5:1:6)", "cell": {"name": "cell 1, site 137", "atoms_with_no_defect": "In30 Ga6 Zn36 O90", "side_Å": 12.66, "film's_density_g/cm³": 6.14}, "charge": "+2", "metals_about_the_vacant_site_in_the_perfect_film": "InZn3", "atoms_within_4_Å_of_the_defect_or_described_below,_by_their_numbers_in_this_cell,_xyz_in_Å": "the vacant site: 0.00 0.00 0.00; Zn 70: 1.34 1.21 0.94; In 18: -0.51 0.89 -2.02; O 117: -2.08 0.71 -0.58; Zn 67: -1.83 0.27 1.47; O 127: 1.88 -0.48 1.63; Zn 71: 1.70 -1.87 0.25; O 97: -0.32 1.03 2.40; O 96: -0.57 -1.22 -2.29; O 140: 0.21 -3.17 0.17; O 78: 2.78 1.51 -0.47; O 121: 2.49 -1.51 -1.46; O 75: 0.37 2.76 -1.69; O 89: -2.76 -1.39 1.33; O 131: 1.09 3.05 1.32; O 145: 1.29 0.63 -3.20; In 9: -3.31 -1.05 -0.84; Zn 58: 1.35 -1.35 -3.10; In 28: -1.62 -3.15 1.19; O 112: -2.91 1.94 1.69; In 5: -0.82 -3.35 -1.84; In 19: -1.12 3.04 2.22; Zn 60: -2.98 2.66 -0.26", "nuclei": [{"nucleus": "¹⁷O of atom 117", "is": "the most changed O within 4 Å", "neighbours_(and_how_many_O_each_metal_has)": "Zn at 2.12 Å (4 O), In at 2.13 Å (5 O), In at 2.16 Å (5 O), Zn at 2.17 Å (5 O)", "from_the_defect_Å": 2.27, "in_the_perfect_film": "Zn at 1.98 Å (5 O), In at 2.08 Å (5 O), In at 2.18 Å (6 O), Zn at 2.38 Å (5 O)", "moved_from_there_Å": 0.49, "in_the_perfect_film_in_r²SCAN": {"C_Q_MHz": 4.42, "η": 0.96}, "C_Q_MHz": {"r²SCAN": -2.66, "LAK": -2.54, "HSE06": -2.84}, "η": {"r²SCAN": 0.48, "LAK": 0.53, "HSE06": 0.47}}, {"nucleus": "⁶⁷Zn of atom 70", "is": "the most changed metal within 4 Å", "neighbours": "O at 1.90, 1.90, 2.04 and 2.22 Å; nearest metal Zn at 2.88 Å", "from_the_defect_Å": 2.04, "in_the_perfect_film": "O at 1.94, 1.94, 1.98, 2.12 and 2.33 Å; nearest metal Zn at 2.75 Å", "moved_from_there_Å": 0.1, "in_the_perfect_film_in_r²SCAN": {"C_Q_MHz": -20.4, "η": 0.35}, "C_Q_MHz": {"r²SCAN": 51.8, "LAK": 52.8, "HSE06": 52.0}, "η": {"r²SCAN": 0.45, "LAK": 0.44, "HSE06": 0.48}}], "other_atoms_within_4_Å": {"columns": "the atom (and its neighbours), its distance from the defect in Å, C_Q in MHz in the perfect film in r²SCAN, the same here in r²SCAN, LAK and HSE06, and η here in r²SCAN", "rows": ["In 18 (5 O, was 6 O) 2.26 87 219 218 234 0.52", "Zn 67 (4 O, was 5 O) 2.36 18.4 26.1 26.5 26.7 0.87", "O 127 (InZn3) 2.53 4.15 4.00 3.84 4.10 0.25", "Zn 71 (4 O) 2.54 11.4 27.6 28.2 28.0 0.22", "O 97 (InZn3) 2.63 3.57 -3.38 -3.28 -3.36 0.44", "O 96 (In3Zn) 2.66 -1.75 1.70 1.59 1.87 0.38", "O 140 (In3Zn) 3.18 2.54 2.67 2.59 2.76 0.30", "O 78 (In2Zn2) 3.20 1.19 -1.40 -1.43 -1.27 0.80", "O 121 (InZn3) 3.26 2.16 2.48 2.37 2.61 0.30", "O 75 (In2GaZn) 3.26 1.84 2.32 2.18 2.41 0.54", "O 89 (In3Zn) 3.36 2.82 2.50 2.45 2.53 0.93", "O 131 (InGaZn2) 3.50 -3.66 -3.48 -3.31 -3.63 0.34", "O 145 (In2Zn2) 3.51 2.18 1.89 1.72 2.04 0.55", "In 9 (5 O) 3.57 -113 -75 -74 -81 0.83", "Zn 58 (5 O, was 4 O) 3.64 12.7 14.5 15.0 14.8 0.66", "In 28 (5 O) 3.74 120 103 101 108 0.66", "O 112 (In2Zn2) 3.88 -2.81 -3.08 -2.92 -3.23 0.21", "In 5 (6 O) 3.91 176 -176 -176 -183 0.95", "In 19 (7 O) 3.93 241 213 211 223 0.36", "Zn 60 (5 O) 4.00 -23.8 21.4 22.0 21.7 0.34"]}, "run_times": ["r²SCAN ground state, with core levels and field gradients, in VASP, 2 runs (161 to 162 atoms): 518 to 756 s each on 16 vCPUs (AMD EPYC).", "LAK ground state, with core levels and field gradients, in VASP (161 atoms): 702 s on 16 vCPUs (AMD EPYC).", "HSE06 ground state, with core levels and field gradients, in VASP (161 atoms): 3,881 s on 16 vCPUs (AMD EPYC)."]}